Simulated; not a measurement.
{"formula": "Na2AgPuBr6", "space_group": "P2_1/c", "property": "magnetic ground state among collinear orders", "method": {"name": "r²SCAN+U (U = 1 eV on Pu)", "program": "dft", "known_error": "Our tests don't give its error for the magnetic order of a compound of Np or Pu, and it can choose the wrong order, or give one to a crystal that really has none."}, "notes": ["The moments are spins alone, and a site's is that within a sphere whose radius is about 0.4 of its atom's shortest bond.", "The values with spin–orbit coupling rest on a further run, with no atom moved and the spins started along c. All the others leave it out. A small change in an actinide's spin doesn't show that the coupling matters little.", "The moments on plutonium are the spins alone, without the orbital moment, which opposes the spin and is usually as large or larger. The real moments on plutonium, and their order, may be quite different, or they may vanish. With five 5f electrons plutonium's real moment is about 1 μB at most, and with six it is zero, so a larger spin here doesn't mean a larger real moment."], "caution": "Some of these results are doubtful; see the notes after them.", "structure": {"cell": {"a": 7.146, "b": 7.701, "c": 12.755, "beta": 121.78}, "sites": [["Na", "4e", 0.1983, 0.0967, 0.7382], ["Ag", "2a", 0, 0, 0], ["Pu", "2d", 0.5, 0, 0.5], ["Br", "4e", 0.1023, 0.1843, 0.428], ["Br", "4e", 0.2447, 0.6815, 0.4216], ["Br", "4e", 0.4055, 0.0588, 0.2533]], "relaxed_in": "r²SCAN+U (U = 1 eV on Pu)", "starting_structure": "a calculated one from the Alexandria database"}, "values": {"magnetic_order": "ferromagnetic", "kind_of_order_is_decided_in_this_method": false, "net_moment_μB_per_formula_unit": 5.0, "magnetisation_T": 0.2, "site_moments_μB": {"Pu": 4.81}, "with_spin_orbit": {"sizes_of_spin_moments_μB": {"Pu": 4.63}, "net_spin_moment_μB_per_formula_unit": 4.85}, "without_it_on_the_same_k_points": {"sizes_of_spin_moments_μB": {"Pu": 4.81}, "net_spin_moment_μB_per_formula_unit": 5.0}, "list_of_orders": [{"order": "parallel spins", "energy_meV_per_magnetic_atom": 0}, {"order": "spins opposed in all of the Pu–Pu pairs at 7.15 Å and none at 7.45 Å", "energy_meV_per_magnetic_atom": 0.0}, {"order": "spins opposed in all of the Pu–Pu pairs at 7.15 Å and half at 7.45 Å", "energy_meV_per_magnetic_atom": 0.0}, {"order": "spins opposed in all of the Pu–Pu pairs at 7.15 Å and all at 7.45 Å", "energy_meV_per_magnetic_atom": 0.1}]}, "ground_state": {"method": "r²SCAN+U", "program": "dft", "energy_above_hull_meV_per_atom": 21}, "notes_on_the_results": {"notes": ["By their coarse meshes of k-points, the list's energies can be several meV off.", "The magnetic order is undecided, since the lowest states are too close to rank with confidence. One of them has opposed spins and no net moment, and the values are for another. The spins lie 7.1 Å or more apart and hardly couple, so they would be paramagnetic at all but the lowest temperatures.", "This is the lowest state found from six collinear starts. The list's distances and energies, per Pu, are from rougher runs with fewer k-points, on the structure relaxed from parallel spins. With the full k-points, and relaxed only where that promised a gain, the best other state (spins opposed in none of the pairs at 7.15 Å and half at 7.45 Å) lies within 0.1 meV per Pu of it. The gap depends on the order: in r²SCAN+U and on the same k-points, another state, with opposed spins and no net moment, has a gap that is 0.11 eV wider. The list leaves out further states, from +0.1 up.", "The electrons with a U may settle in several states, and this is the lowest that a search found in this cell."]}}